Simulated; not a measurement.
{"film": "amorphous InGaZnO₄ (cooled at 3 K/ps)", "defect": "one H in an oxygen vacancy", "method": "Plane-wave PAW DFT in VASP 6.6.1, with the potentials In_d, Ga_d_GW, Zn, O and H, at 450 eV, in a periodic amorphous cell of about 72 metal atoms, made self-consistent at the one k-point (¼, ¼, ¼). Each run begins with a rough one in PBEsol, which in a charged cell gives a BRMIX warning, as it starts from neutral atoms. Every run is a single point at a structure that r²SCAN relaxed in our DFT code, in a cell that a learned potential had quenched. A defect's structure is a minimum from a search about one site. It needn't be the lowest there, nor its charge the stable one. The cell has one defect for about 100 O, and a uniform background cancels any charge. Its O are matched to the perfect film's by the least movement, which also names any vacant site, and a distance from the defect is from the nearest of that site and its H. r²SCAN and LAK are meta-GGAs, and HSE06 is a screened hybrid. A quadrupole coupling, as NMR sees it, is C_Q = eQV_zz/h, where V_zz is the largest principal value in size of the electric field gradient at the nucleus, with the atoms at rest and no spin. η is that tensor's asymmetry, from 0 to 1, and near 1 the sign of C_Q means little. Q is 2.85783 for ²H, −25.58 for ¹⁷O, 772 for ¹¹⁵In, 107 for ⁷¹Ga and 122 for ⁶⁷Zn, in mb (Pyykkö, Mol. Phys. 116, 1328, 2018), the last good to 8%. The cores are frozen, so their polarisation is left out. The atoms described are any H, any hydroxyl's O, the nearest metal to any H on metal and, where electrons are trapped, the nearby metal or pair of metals whose spheres gain most s electrons in r²SCAN. Beside an H, those must also match the metals that hold the electrons in our DFT code. If that leaves no O or no metal, the most changed one is added, which is that within 4 Å whose 1s level the defect moves most, up or down. In, Ga and Zn count as bonded to O within 2.65, 2.35 and 2.5 Å, and to H within 2.45, 2.2 and 2.25, and H to O within 1.3.", "film's_making": "The film is modelled by 8 cubic, periodic and stoichiometric cells of 168 atoms, with no surface and no hydrogen of their own. A learned potential cooled each from a melt, at 3 K/ps from 1,900 to 700 K, at no pressure. r²SCAN relaxed the cells to zero pressure, though a cube keeps a shear stress of about 1 GPa, and aged them: it put a vacancy (neutral, and +2) or a proton at each O, or a hydride beside each metal atom, relaxed, undid that and relaxed again, and kept any form that was over 0.04 eV lower with no O–O or metal–metal bond. A wider search can still find lower ones. A sputtered or ALD film isn't made so, and its structure may differ.", "known_errors": "Against PySCF's r²SCAN with all electrons in 11 small molecules, the gradients at In, Ga and Zn were on average 10 to 12% too small with the usual potentials, and 2 to 4% with semicore ones, which free the next s and p shells. With either they were about 4% too small at O, and 3% too large at H. In four cells of amorphous InGaZnO₄, semicore potentials raised In's by 10%, Ga's by 9% and Zn's by 4%. No value here is corrected for that. In five defects' cells with the usual potentials, a cutoff of 600 eV or four k-points moved an element's in r²SCAN by under 1% on average. No larger cell was tried, and no second code has repeated a film.", "lab_check": "Against seven measured couplings of Zn, Ga and O in crystalline oxides and hydroxides, r²SCAN's median miss was 20%, which misses our bar of 15%, LAK's 20% and HSE06's 18%. r²SCAN's were 20 to 26% too small at three Ga, 43% at the one Zn, and up to 17% too large at three O. With semicore potentials, which we tried afterwards, its median miss was 18%. We found none at In or H, or in a film.", "series": "Quadrupole couplings: single H atoms in oxygen vacancies in amorphous InGaZnO₄ (cooled at 3 K/ps)", "cell": {"name": "cell 4, site 151", "atoms_with_no_defect": "In24 Ga24 Zn24 O96", "side_Å": 12.76, "film's_density_g/cm³": 5.88}, "charge": "+1", "hydrogen_is": "H on metal", "metals_about_the_vacant_site_in_the_perfect_film": "Ga2Zn", "atoms_within_4_Å_of_the_defect_or_described_below,_by_their_numbers_in_this_cell,_xyz_in_Å": "the vacant site: 0.36 3.98 1.89; H 167: 0.00 0.00 0.00; O 106: -0.86 4.80 2.34; Zn 60: -0.18 1.15 1.27; Ga 26: -0.44 3.39 3.42; Ga 41: -1.07 4.19 0.57; In 22: -0.93 -1.65 0.47; O 111: -0.13 2.75 -0.03; Zn 58: 2.14 -0.42 0.90; O 96: 1.10 2.53 3.81; O 159: -1.78 -1.00 -1.57; O 129: -0.55 -0.56 2.46; O 142: 1.23 -2.18 0.90; Zn 48: 1.58 5.75 0.31; O 76: -1.41 2.02 2.61; O 143: 2.90 4.65 1.09; O 103: 0.86 0.88 -2.50; O 118: 1.86 1.44 1.49; O 163: -0.37 5.71 -0.18; Ga 45: 0.77 2.45 -1.61; Zn 63: 3.05 2.78 0.73; O 117: -3.04 0.80 0.45; Ga 27: -2.89 0.57 -1.42; O 77: 3.25 -0.41 -0.65; In 6: -0.41 -0.78 -3.28; O 102: -0.51 4.02 5.19; O 80: -2.90 4.02 0.66; O 110: 1.04 -2.24 -2.64; O 121: 1.29 -5.33 1.16; Ga 34: 2.29 1.19 3.34; In 5: -2.98 5.40 2.57; Zn 59: 2.72 -1.97 -1.61; O 158: -0.90 -3.61 -0.60; O 91: -2.87 -2.09 1.27; In 2: 0.89 -2.08 3.02; O 119: 2.55 -0.63 2.95; In 1: -0.69 -5.03 1.05", "nuclei": [{"nucleus": "²H of atom 167", "is": "an H on metal", "neighbours_(and_how_many_O_each_metal_has)": "Zn at 1.72 Å (4 O), In at 1.96 Å (5 O); nearest O at 2.58 and 2.58 Å", "C_Q_MHz": {"r²SCAN": 0.035, "LAK": 0.037, "HSE06": 0.037}, "η": {"r²SCAN": 0.63, "LAK": 0.62, "HSE06": 0.62}}, {"nucleus": "¹⁷O of atom 106", "is": "the most changed O within 4 Å", "neighbours_(and_how_many_O_each_metal_has)": "Ga at 1.82 Å (4 O), Ga at 1.88 Å (4 O), In at 2.22 Å (6 O)", "from_the_defect_Å": 1.54, "in_the_perfect_film": "In at 2.06 Å (6 O), In at 2.09 Å (5 O), In at 2.13 Å (6 O)", "moved_from_there_Å": 1.46, "in_the_perfect_film_in_r²SCAN": {"C_Q_MHz": 3.91, "η": 0.47}, "C_Q_MHz": {"r²SCAN": 3.56, "LAK": 3.33, "HSE06": 3.67}, "η": {"r²SCAN": 0.44, "LAK": 0.45, "HSE06": 0.44}}, {"nucleus": "⁶⁷Zn of atom 60", "is": "the nearest metal to an H on metal", "neighbours": "O at 2.02, 2.06, 2.07 and 2.12 Å; H at 1.72 Å; nearest metal Zn at 2.82 Å", "from_the_defect_Å": 1.72, "in_the_perfect_film": "O at 1.97, 1.97, 2.02 and 2.02 Å; nearest metal Ga at 2.92 Å", "moved_from_there_Å": 0.16, "in_the_perfect_film_in_r²SCAN": {"C_Q_MHz": 24.7, "η": 0.6}, "C_Q_MHz": {"r²SCAN": 17.3, "LAK": 17.9, "HSE06": 17.7}, "η": {"r²SCAN": 0.23, "LAK": 0.25, "HSE06": 0.25}}], "other_atoms_within_4_Å": {"columns": "the atom (and its neighbours), its distance from the defect in Å, C_Q in MHz in the perfect film in r²SCAN, the same here in r²SCAN, LAK and HSE06, and η here in r²SCAN", "rows": ["Ga 26 (4 O) 1.83 -19.0 26.8 26.7 27.6 0.46", "Ga 41 (4 O) 1.95 16.6 17.5 17.6 18.2 0.42", "In 22 (5 O and 1 H, was 6 O) 1.96 95 -153 -154 -161 0.58", "O 111 (Ga2Zn) 2.33 5.47 5.45 -5.12 5.66 0.96", "Zn 58 (4 O) 2.36 35.7 34.1 34.8 34.2 0.09", "O 96 (Ga3) 2.52 5.16 4.94 4.56 5.18 0.47", "O 159 (In3Ga, was In2Ga) 2.58 5.52 3.33 3.15 3.48 0.77", "O 129 (In3Zn) 2.58 -2.29 1.82 1.71 2.01 0.84", "O 142 (In3Zn) 2.66 -1.57 -1.46 -1.38 -1.57 0.47", "Zn 48 (4 O) 2.67 34.7 31.1 31.6 31.7 0.44", "O 76 (InGaZn2) 2.74 -2.62 2.53 2.46 2.58 0.94", "O 143 (GaZn2) 2.74 4.55 5.38 5.01 5.52 0.51", "O 103 (InGaZn) 2.79 -4.20 -4.68 -4.47 -4.88 0.68", "O 118 (GaZn3) 2.79 -2.18 2.54 2.41 2.64 0.67", "O 163 (InGa2Zn) 2.79 3.52 2.24 2.10 2.39 0.52", "Ga 45 (4 O) 3.03 -15.0 -19.7 -19.8 -20.7 0.43", "Zn 63 (4 O) 3.16 -21.5 -18.7 -18.9 -19.5 0.74", "O 117 (Ga2Zn) 3.18 5.08 4.58 4.30 4.75 0.60", "Ga 27 (4 O) 3.27 -15.9 14.7 14.7 15.3 0.87", "O 77 (InZn3) 3.34 -1.04 0.89 0.87 0.89 0.77", "In 6 (6 O) 3.40 110 -136 -135 -143 0.72", "O 102 (In2Ga2, was In2Ga) 3.41 3.60 -2.32 -2.26 -2.37 0.79", "O 80 (In2GaZn) 3.48 2.57 2.14 -2.09 2.27 1.00", "O 110 (In2Zn2) 3.62 -1.45 -1.43 -1.35 -1.56 0.65", "O 121 (In2Zn) 3.64 5.13 4.69 4.27 4.93 0.54", "Ga 34 (5 O) 3.70 17.2 17.9 18.0 18.5 0.81", "In 5 (6 O) 3.70 -358 188 187 199 0.70", "Zn 59 (4 O) 3.73 -22.9 -21.9 -22.2 -22.9 0.23", "O 158 (In3Zn) 3.77 -2.22 2.30 2.10 2.47 0.94", "O 91 (In2Ga) 3.77 5.08 5.74 5.41 5.98 0.16", "In 2 (6 O) 3.77 -226 -200 -198 -210 0.67", "O 119 (In2GaZn) 3.94 -2.50 2.42 -2.27 2.57 0.97", "In 1 (5 O, was 6 O) 3.98 -325 -412 -409 -437 0.23"]}, "run_times": ["r²SCAN ground state, with core levels and field gradients, in VASP, 2 runs (168 atoms): 448 to 926 s each on 16 vCPUs (AMD EPYC, Intel Xeon).", "LAK ground state, with core levels and field gradients, in VASP (168 atoms): 723 s on 16 vCPUs (AMD EPYC).", "HSE06 ground state, with core levels and field gradients, in VASP (168 atoms): 4,062 s on 16 vCPUs (Intel Xeon)."]}